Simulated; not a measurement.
{"formula": "SrTi2Pt2", "space_group": "I4/mmm", "property": "plasma frequency and Fermi velocity", "method": {"name": "r²SCAN", "program": "The DFT code and BoltzTraP2 26.3.1", "known_error": "In our tests on 28 metals, its plasma frequencies missed the measured ones by 13% in the median and were mostly too high, most of all in the magnets Fe and FeSn, at 1.7 and 2.6 times the measured."}, "notes": ["BoltzTraP2 interpolated the bands from 444 irreducible k-points. The sums over the Fermi surface are at 300 K, without spin–orbit coupling. The plasma frequency is Drude's, unscreened. All electrons are taken to have one mean free path λ, which isn't calculated. Correlations that make electrons heavier are left out."], "values": {"plasma_frequency_eV": 3.31, "rms_fermi_velocity_1e5_m_per_s": 3.67, "resistivity_times_mean_free_path_1e-16_ohm_m2": 17.8, "lowest_plasma_frequency_eV": 2.72, "highest_plasma_frequency_eV": 3.57, "resistivity_times_mean_free_path_along_best_axis_1e-16_ohm_m2": 15.9, "resistivity_times_mean_free_path_along_worst_axis_1e-16_ohm_m2": 23.3}, "structure": {"cell": {"a": 4.428, "c": 10.671}, "sites": [["Sr", "2a", 0, 0, 0], ["Ti", "4d", 0, 0.5, 0.25], ["Pt", "4e", 0, 0, 0.3719]], "relaxed_in": "r²SCAN", "starting_structure": "a calculated one from the Alexandria database"}, "ground_state": {"method": "r²SCAN", "program": "dft", "energy_above_hull_meV_per_atom": 25, "magnetic_order": "none"}, "notes_on_the_results": {"notes": ["The plasma frequency is 3.57 eV in the ab plane and 2.72 along c, with a root mean square of 3.31. On their own k-mesh, these sums have 0.65 states per eV and atom at the Fermi level.", "The resistivity times λ is 15.9 × 10⁻¹⁶ Ω m² in the ab plane and 23.3 along c, with a harmonic mean of 17.8."]}, "run_times": {"this_property": ["r²SCAN single point with band energies, 4 runs (5 atoms, 512 k-points): from 9 s (bands at 89 k-points) to 22 s (bands at 320 k-points) on 4 vCPUs (AMD EPYC), summing to 66 s.", "r²SCAN single point with band energies (5 atoms, 512 k-points, bands at 444 k-points): 8 s on 16 vCPUs (AMD EPYC).", "BoltzTraP2, band interpolation and Boltzmann transport, 3 runs (5 atoms, 4 bands): from 3 s (89 irreducible k-points) to 4 s (444 irreducible k-points) on 4 vCPUs (Intel Xeon), summing to 10 s.", "Together these used 7.2 vCPU-minutes."]}}